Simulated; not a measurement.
{"formula": "Hf3MnNi12", "space_group": "P4/mmm", "property": "magnetocrystalline anisotropy and orbital moments", "method": {"name": "r²SCAN with spin–orbit coupling, in the projected form, by second variation, summed by tetrahedra", "program": "dft", "known_error": "On 20 ferromagnetic metals in our tests, given their measured structures and orders, it had the measured easy direction for 16 and the anisotropy constant within a factor of two for 10, but another order can reverse its sign. r²SCAN has no unique form for spins that can tilt. On 60 random magnets with small cells, in the DFT code but with smearing, older PAW data and coarser k-meshes, the spin–orbit part in its multicollinear form, which we trust less, differed from the projected form's by a median of 21%, and had the other sign for 6. In the projected form, second variation came within 10% of self-consistent runs for 56 of the 58 of those that had both."}, "notes": ["These values belong to the calculated collinear order, which may well not be the real one, and another order would have others.", "The anisotropy is for 0 K, and includes the dipolar energy. We haven't tested the orbital moments against measurements.", "An element's sites are numbered as they come in the structure.", "The remaining notes are on the crystal's structure and ground state.", "r²SCAN can give a metal moments that are too large, or that the real one lacks, and can choose the wrong order."], "caution": "The crystal's structure or ground state is in some doubt; see the notes after the results.", "values": {"anisotropy_constant_MJ_per_m3": -0.24, "anisotropy_energy_meV_per_magnetic_atom": -0.15, "easy_plane_at_right_angles_to": "c", "direction_is_clear_of_the_k_point_error": true, "field_that_turns_it_out_of_the_plane_T": 1.8, "spin_magnetisation_T": 0.33, "orbital_moments_μB": {"spins along c": {"Mn": 0.017, "Ni2": 0.031, "Ni5": 0.024}, "spins along a": {"Mn": 0.017, "Ni2": 0.038, "Ni5": 0.019}}}, "structure": {"cell": {"a": 3.669, "c": 14.579}, "sites": [["Hf", "1a", 0, 0, 0], ["Hf", "2g", 0, 0, 0.2564], ["Mn", "1b", 0, 0, 0.5], ["Ni", "1c", 0.5, 0.5, 0], ["Ni", "1d", 0.5, 0.5, 0.5], ["Ni", "2h", 0.5, 0.5, 0.253], ["Ni", "4i", 0, 0.5, 0.127], ["Ni", "4i", 0, 0.5, 0.3823]], "relaxed_in": "r²SCAN", "starting_structure": "a calculated one from the Alexandria database"}, "ground_state": {"method": "r²SCAN", "program": "dft", "energy_above_hull_meV_per_atom": 33, "magnetic_order": "ferromagnetic", "kind_of_order_is_decided_in_this_method": false}, "notes_on_the_results": {"notes": ["Spin–orbit coupling is added to the collinear state by second variation. In r²SCAN the spin moments within atomic spheres are Hf2 −0.04, Mn 3.74, Ni2 0.67, Ni5 0.42 μB. The magnetic atoms are taken to be those of Mn and Ni2.", "The spins lie in the plane at right angles to c. Along c they cost 0.148 meV per magnetic atom more, so K = −0.242 MJ/m³, to within about 0.054 from the k-points and how they are summed.", "In meV per magnetic atom, the energy along a less that along c is made of −0.062 from spin–orbit coupling in second variation with smearing, −0.010 from removing the smearing and −0.077 from the dipolar fields between the atoms (without a sample's shape). Half the change in each element's spin–orbit energy is Hf −0.016, Mn +0.016, Ni +0.013. That splits what two elements cause together equally between them, and would add up to the first part if second order were exact. Here the shares add up to +0.014, which is far from it, so they are at best a rough guide to which element causes the anisotropy.", "Orbital moments are means over a site's atoms, projected on orthogonalised (Löwdin) atomic orbitals, in second variation, and positive where parallel to the atom's spin.", "As a magnet it has no easy axis, and so no magnetic hardness.", "The dipolar part is summed over the spin density of the run without spin–orbit coupling. It leaves out each atom's field on itself, taking an atom to be all the points that lie nearest to it.", "In its projected form, r²SCAN sees the spin density only along the direction that is being tested, so a tilt of the spins away from that direction has no exchange field.", "By the DFT code's own check, second variation's spin–orbit part may be off even in sign, through terms of higher order in the coupling or too coarse a k-mesh.", "The finest k-mesh has 1,600 points. The directions' energies are summed on it by tetrahedra, which have no smearing but converge more slowly with the k-mesh. The density, the spin and orbital moments and the elements' shares have a Gaussian smearing of 0.1 eV. The PAW data and the cutoff, of 528 eV, are the defaults of the DFT code.", "The remaining notes are on the crystal's structure and ground state.", "The magnetic order is undecided, since the lowest states are too close to rank with confidence."]}, "run_times": {"this_property": ["r²SCAN single point (16 atoms, 200 k-points, spin-polarised): 43 s on 8 vCPUs (Intel Xeon).", "NumPy and SciPy, dipolar sum over the spin density: 10 s on 8 vCPUs (Intel Xeon).", "r²SCAN single point with force-theorem magnetic anisotropy, continued from the converged state (16 atoms, 200 k-points, 1,600-point k-mesh for the non-self-consistent bands, spin-polarised): 10 min on 8 vCPUs (Intel Xeon).", "Together these used 87 vCPU-minutes."]}}